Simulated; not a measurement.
{"material": "monolayer SnS on Ir(110)", "family": "contacts to monolayer semiconductors", "design": {"channel": "SnS", "contact": "Ir", "face": "(110)"}, "system": "monolayer SnS on Ir(110)", "channel": "SnS", "contact": "Ir", "contact_structure": "fcc", "contact_face": "(110)", "method": "One unstrained sheet on a slab of the contact, relaxed in r²SCAN+rVV10 by our DFT code, with 0.1 eV of Gaussian smearing, from a structure that the learned potential PET-MAD had chosen and relaxed. The Fermi level and the electrostatic potential are from r²SCAN+rVV10 single points in our DFT code. The work of separation is from r²SCAN+rVV10 single points on the whole and its two parts, in our DFT code. The free sheet's HSE06 band edges, from our DFT code, with corrections for spin–orbit coupling and the k-mesh from r²SCAN+rVV10 in VASP 6.6.1 (our patched build), are placed by the electrostatic potential at the sheet's innermost atoms. The values are the cells' weighted mean. The sheet can shift the work function even of this contact's underside, so that is taken from a single point on each bare slab, with the contact's atoms left in place, in r²SCAN+rVV10 in our DFT code. The change in the vacuum level is counted from that bare underside too, so it includes any change that the sheet makes by moving the contact's top atoms.", "check_against_measurements": {"summary": "Against published spectra of 18 monolayers on clean conductors (such as those of Bruix et al.), hole barriers were 0.20 eV off (root mean square, and 0.64 at worst), and the change from one channel to another 0.13 eV off, while three monolayer transistors' electron barriers (Xing et al. and Liu et al.) were 0.16 to 0.63 eV under the calculated ones. The change from one contact to another is much less sure: in those spectra it was 0.23 eV off, no better than predicting no change (0.20), and in devices, mostly of thicker flakes that were calculated as one sheet, it was 0.34 eV off against 0.42, a gain that rests on one laboratory's series, with only 5 of 14 large calculated changes measured at half their size or more. One more measured contact gave no result, as its relaxation didn't settle. A later comparison, with one spectrum each of MoSSe, WSSe, PtTe₂, phosphorene, arsenene and PbI₂ (such as that of Sakano et al.), was worse: their hole barriers were 0.38 eV off (0.73 for phosphorene), and a change of channel 0.41 eV, against 0.73 for predicting none. Beyond those, only the dichalcogenides of Mo and W, PtSe₂, InSe and GaSe were compared. The other properties, the metallic compounds and most of the other contacts weren't.", "properties": {"electron barrier": {"bar": "missed, with an error of 0.23 eV in a change of contact in spectra, against 0.20 for predicting no change, though it met the bar in devices and, over all the spectra, for a change of channel", "least_change_taken_as_resolved": "0.45 eV"}, "hole barrier": {"bar": "missed, with an error of 0.23 eV in a change of contact in spectra, against 0.20 for predicting no change, though it met the bar in devices and, over all the spectra, for a change of channel", "least_change_taken_as_resolved": "0.45 eV"}}, "failed": {"a barrier's change between two contacts, against spectra": "an error in a change of 0.23 eV, against a bar of 0.40 and 0.20 for predicting no change, though it beat that against devices"}}, "limits": "This is an ideal, clean and static contact to an undoped sheet, unlike a metal that is evaporated straight onto one. The free sheet's edges are moved rigidly, which leaves out the contact's screening of the gap and the mixing of their states. Barriers read from transistors can be far lower. Only pure Fe, Co and Ni have spin, and no charge density wave is looked for, though a contact's free top layer can relax into one. A thin slab's work function and the change in its vacuum level swing with its thickness, and the sheet can settle differently on each slab. Here the two slabs' changes are 0.14 eV apart (2.8% of the work function).", "caution": "Some of these results are doubtful; see the notes after them.", "definitions": "The electron barrier is the sheet's conduction edge less the Fermi level, and the hole barrier the Fermi level less its valence edge. The spacing is between the two facing planes of atoms. Each element of the sheet's lower face counts as a plane of its own, and the spacing is to the mean height of whichever lies lower. The work of separation parts the two without letting either relax.", "free_sheet": {"structure": "puckered", "lattice_A": [3.959, 4.351], "ionisation_energy_eV": 5.134, "electron_affinity_eV": 2.996}, "values": {"electron_barrier_eV": 0.551, "hole_barrier_eV": 1.587, "work_function_of_slab_underside_eV": 5.015, "vacuum_level_change_on_adding_sheet_eV": -1.083, "rigid_work_of_separation_J_per_m2": 3.705, "spacing_between_outer_planes_A": 1.727}, "cells": [{"contact_thickness": "6 planes", "contact_strains": [0.012, -0.0171], "area_A2": 103.35, "weight": 0.5, "values": {"electron_barrier_eV": 0.585, "hole_barrier_eV": 1.553, "work_function_of_slab_underside_eV": 5.02, "vacuum_level_change_on_adding_sheet_eV": -1.154, "rigid_work_of_separation_J_per_m2": 3.714, "spacing_between_outer_planes_A": 1.749}, "largest_force_eV_per_A": 0.032, "structure_from_learned_potential": {"cell_A": [[7.919, 4.351, 0.0], [-7.919, 8.701, 0.0], [0.0, 0.0, 25.671]], "symbols": ["Sn", "Sn", "S", "S", "Sn", "Sn", "S", "S", "Sn", "Sn", "S", "S", "Sn", "Sn", "S", "S", "Sn", "Sn", "S", "S", "Sn", "Sn", "S", "S", "Ir", "Ir", "Ir", "Ir", "Ir", "Ir", "Ir", "Ir", "Ir", "Ir", "Ir", "Ir", "Ir", "Ir", "Ir", "Ir", "Ir", "Ir", "Ir", "Ir", "Ir", "Ir", "Ir", "Ir", "Ir", "Ir", "Ir", "Ir", "Ir", "Ir", "Ir", "Ir", "Ir", "Ir", "Ir", "Ir", "Ir", "Ir", "Ir", "Ir", "Ir", "Ir", "Ir", "Ir", "Ir", "Ir", "Ir", "Ir", "Ir", "Ir", "Ir", "Ir", "Ir", "Ir", "Ir", "Ir", "Ir", "Ir", "Ir", "Ir"], "positions_A": [[-3.932, 5.843, 15.877], [-2.443, 8.308, 18.484], [-4.323, 6.367, 18.294], [-2.33, 8.091, 15.87], [-4.907, 10.207, 15.0], [-2.694, 11.896, 18.166], [-4.834, 10.262, 17.815], [-2.759, 11.856, 15.572], [-1.242, 1.432, 15.304], [1.192, 3.064, 18.671], [-0.753, 1.425, 17.937], [1.24, 3.99, 16.305], [-0.271, 6.067, 16.042], [1.595, 8.166, 18.579], [-0.437, 6.493, 18.51], [2.299, 8.042, 16.0], [-0.194, 9.72, 15.301], [1.488, 12.246, 17.946], [-0.068, 10.006, 17.825], [1.533, 12.05, 15.233], [3.381, 5.74, 15.707], [5.397, 7.483, 18.609], [3.734, 5.516, 18.204], [5.847, 8.637, 16.106], [0.166, 0.034, 13.635], [0.863, 2.791, 14.372], [-1.562, 4.26, 13.655], [-4.866, 6.587, 13.649], [3.093, 4.226, 13.578], [-0.012, 6.513, 13.546], [-3.18, 8.737, 13.67], [4.745, 6.467, 13.607], [1.573, 8.642, 13.72], [-1.642, 10.993, 13.643], [0.771, 10.868, 12.272], [-5.524, 8.721, 12.22], [-0.758, 2.159, 12.283], [-3.967, 4.356, 12.373], [3.956, 2.175, 12.24], [0.798, 4.356, 12.269], [-2.395, 6.504, 12.371], [5.55, 4.369, 12.267], [2.374, 6.524, 12.299], [-0.814, 8.703, 12.31], [1.584, 8.701, 10.979], [-4.751, 6.526, 10.979], [0.0, 0.0, 10.979], [4.751, 6.526, 10.979], [-3.168, 8.701, 10.979], [1.584, 2.175, 10.979], [-1.584, 4.351, 10.979], [-1.584, 10.877, 10.979], [3.168, 4.351, 10.979], [0.0, 6.526, 10.979], [2.376, 6.526, 9.584], [3.959, 8.701, 9.584], [0.792, 10.877, 9.584], [5.543, 4.351, 9.584], [-2.376, 6.526, 9.584], [-5.543, 8.701, 9.584], [-0.792, 2.175, 9.584], [-0.792, 8.701, 9.584], [3.959, 2.175, 9.584], [0.792, 4.351, 9.584], [3.168, 4.351, 8.186], [4.751, 6.526, 8.186], [1.584, 8.701, 8.186], [-1.584, 10.877, 8.186], [-1.584, 4.351, 8.186], [-4.751, 6.526, 8.186], [7.919, 4.351, 8.186], [0.0, 6.526, 8.186], [-3.168, 8.701, 8.186], [1.584, 2.175, 8.186], [3.959, 2.175, 7.0], [5.543, 4.351, 7.0], [2.376, 6.526, 7.0], [-0.792, 8.701, 7.0], [-0.792, 2.175, 7.0], [3.959, 8.701, 7.0], [0.792, 10.877, 7.0], [0.792, 4.351, 7.0], [-2.376, 6.526, 7.0], [-5.543, 8.701, 7.0]]}, "structure_after_dft": {"cell_A": [[7.919, 4.351, 0.0], [-7.919, 8.701, 0.0], [0.0, 0.0, 25.671]], "symbols": ["Sn", "Sn", "S", "S", "Sn", "Sn", "S", "S", "Sn", "Sn", "S", "S", "Sn", "Sn", "S", "S", "Sn", "Sn", "S", "S", "Sn", "Sn", "S", "S", "Ir", "Ir", "Ir", "Ir", "Ir", "Ir", "Ir", "Ir", "Ir", "Ir", "Ir", "Ir", "Ir", "Ir", "Ir", "Ir", "Ir", "Ir", "Ir", "Ir", "Ir", "Ir", "Ir", "Ir", "Ir", "Ir", "Ir", "Ir", "Ir", "Ir", "Ir", "Ir", "Ir", "Ir", "Ir", "Ir", "Ir", "Ir", "Ir", "Ir", "Ir", "Ir", "Ir", "Ir", "Ir", "Ir", "Ir", "Ir", "Ir", "Ir", "Ir", "Ir", "Ir", "Ir", "Ir", "Ir", "Ir", "Ir", "Ir", "Ir"], "positions_A": [[-3.902, 5.996, 15.896], [-2.542, 8.514, 18.502], [-4.445, 6.585, 18.255], [-2.38, 8.223, 15.858], [-5.204, 10.183, 14.655], [-2.815, 12.152, 17.848], [-4.802, 10.523, 18.242], [-3.169, 11.914, 15.208], [-1.205, 1.51, 15.288], [1.193, 3.379, 18.914], [-0.66, 1.725, 18.316], [1.263, 4.22, 16.454], [-0.316, 6.169, 16.064], [1.497, 8.317, 18.568], [-0.534, 6.662, 18.507], [2.252, 8.218, 15.98], [-0.201, 9.811, 15.288], [1.441, 12.522, 17.808], [-0.109, 10.183, 17.834], [1.464, 11.948, 15.175], [3.256, 5.963, 15.62], [5.399, 7.694, 18.623], [3.769, 5.73, 18.102], [5.817, 8.728, 16.03], [0.096, -0.025, 13.623], [0.748, 3.098, 14.558], [-1.559, 4.293, 13.645], [-4.853, 6.574, 13.629], [3.225, 4.246, 13.637], [-0.018, 6.525, 13.56], [-3.208, 8.733, 13.646], [4.768, 6.51, 13.581], [1.548, 8.672, 13.683], [-1.698, 10.998, 13.629], [0.762, 10.862, 12.256], [-5.544, 8.721, 12.224], [-0.75, 2.178, 12.294], [-3.979, 4.36, 12.343], [3.964, 2.18, 12.207], [0.793, 4.354, 12.275], [-2.401, 6.511, 12.35], [5.563, 4.381, 12.238], [2.372, 6.514, 12.309], [-0.83, 8.7, 12.31], [1.584, 8.701, 10.974], [-4.751, 6.526, 10.974], [0.0, 0.0, 10.974], [4.751, 6.526, 10.974], [-3.168, 8.701, 10.974], [1.584, 2.175, 10.974], [-1.584, 4.351, 10.974], [-1.584, 10.877, 10.974], [3.168, 4.351, 10.974], [0.0, 6.526, 10.974], [2.376, 6.526, 9.603], [3.959, 8.701, 9.603], [0.792, 10.877, 9.603], [5.543, 4.351, 9.603], [-2.376, 6.526, 9.603], [-5.543, 8.701, 9.603], [-0.792, 2.175, 9.603], [-0.792, 8.701, 9.603], [3.959, 2.175, 9.603], [0.792, 4.351, 9.603], [3.168, 4.351, 8.194], [4.751, 6.526, 8.194], [1.584, 8.701, 8.194], [-1.584, 10.877, 8.194], [-1.584, 4.351, 8.194], [-4.751, 6.526, 8.194], [7.919, 4.351, 8.194], [0.0, 6.526, 8.194], [-3.168, 8.701, 8.194], [1.584, 2.175, 8.194], [3.959, 2.175, 7.018], [5.543, 4.351, 7.018], [2.376, 6.526, 7.018], [-0.792, 8.701, 7.018], [-0.792, 2.175, 7.018], [3.959, 8.701, 7.018], [0.792, 10.877, 7.018], [0.792, 4.351, 7.018], [-2.376, 6.526, 7.018], [-5.543, 8.701, 7.018]]}}, {"contact_thickness": "7 planes", "contact_strains": [0.012, -0.0171], "area_A2": 103.35, "weight": 0.5, "values": {"electron_barrier_eV": 0.517, "hole_barrier_eV": 1.62, "work_function_of_slab_underside_eV": 5.01, "vacuum_level_change_on_adding_sheet_eV": -1.013, "rigid_work_of_separation_J_per_m2": 3.696, "spacing_between_outer_planes_A": 1.705}, "largest_force_eV_per_A": 0.03, "structure_from_learned_potential": {"cell_A": [[7.919, 4.351, 0.0], [-7.919, 8.701, 0.0], [0.0, 0.0, 27.623]], "symbols": ["Sn", "Sn", "S", "S", "Sn", "Sn", "S", "S", "Sn", "Sn", "S", "S", "Sn", "Sn", "S", "S", "Sn", "Sn", "S", "S", "Sn", "Sn", "S", "S", "Ir", "Ir", "Ir", "Ir", "Ir", "Ir", "Ir", "Ir", "Ir", "Ir", "Ir", "Ir", "Ir", "Ir", "Ir", "Ir", "Ir", "Ir", "Ir", "Ir", "Ir", "Ir", "Ir", "Ir", "Ir", "Ir", "Ir", "Ir", "Ir", "Ir", "Ir", "Ir", "Ir", "Ir", "Ir", "Ir", "Ir", "Ir", "Ir", "Ir", "Ir", "Ir", "Ir", "Ir", "Ir", "Ir", "Ir", "Ir", "Ir", "Ir", "Ir", "Ir", "Ir", "Ir", "Ir", "Ir", "Ir", "Ir", "Ir", "Ir", "Ir", "Ir", "Ir", "Ir", "Ir", "Ir", "Ir", "Ir", "Ir", "Ir"], "positions_A": [[-5.029, 9.536, 16.682], [-3.757, 12.052, 19.658], [-5.007, 9.703, 19.272], [-3.615, 12.109, 17.0], [-6.327, 14.012, 16.698], [-3.992, 16.344, 19.23], [-6.037, 14.054, 19.181], [-4.539, 16.148, 16.603], [-2.548, 6.196, 16.468], [-0.156, 6.841, 20.077], [-1.532, 4.699, 20.196], [0.309, 7.999, 17.051], [-1.676, 9.564, 17.153], [0.186, 12.416, 19.861], [-1.552, 10.585, 19.539], [0.622, 12.406, 17.259], [-1.88, 13.975, 16.679], [0.119, 16.073, 19.44], [-2.145, 14.486, 19.16], [-0.02, 16.242, 16.658], [2.147, 10.446, 17.232], [3.906, 12.152, 20.623], [2.12, 10.478, 19.756], [5.562, 11.796, 18.715], [-0.053, -0.041, 15.072], [1.463, 2.216, 15.042], [-1.454, 4.27, 15.079], [-4.708, 6.536, 14.956], [3.226, 4.277, 15.03], [-0.093, 6.615, 15.197], [-3.133, 8.67, 15.112], [4.692, 6.586, 14.973], [1.745, 8.642, 15.314], [-1.602, 10.887, 14.921], [0.799, 10.838, 13.731], [-5.574, 8.71, 13.701], [-0.815, 2.158, 13.637], [-3.966, 4.372, 13.642], [3.945, 2.146, 13.667], [0.801, 4.383, 13.656], [-2.337, 6.523, 13.632], [5.539, 4.354, 13.658], [2.369, 6.522, 13.64], [-0.776, 8.718, 13.682], [1.584, 8.701, 12.311], [-4.751, 6.526, 12.311], [0.0, 0.0, 12.311], [4.751, 6.526, 12.311], [-3.168, 8.701, 12.311], [1.584, 2.175, 12.311], [-1.584, 4.351, 12.311], [-1.584, 10.877, 12.311], [3.168, 4.351, 12.311], [0.0, 6.526, 12.311], [2.376, 6.526, 10.963], [3.959, 8.701, 10.963], [0.792, 10.877, 10.963], [5.543, 4.351, 10.963], [-2.376, 6.526, 10.963], [-5.543, 8.701, 10.963], [-0.792, 2.175, 10.963], [-0.792, 8.701, 10.963], [3.959, 2.175, 10.963], [0.792, 4.351, 10.963], [3.168, 4.351, 9.602], [4.751, 6.526, 9.602], [1.584, 8.701, 9.602], [-1.584, 10.877, 9.602], [-1.584, 4.351, 9.602], [-4.751, 6.526, 9.602], [7.919, 4.351, 9.602], [0.0, 6.526, 9.602], [-3.168, 8.701, 9.602], [1.584, 2.175, 9.602], [3.959, 2.175, 8.211], [5.543, 4.351, 8.211], [2.376, 6.526, 8.211], [-0.792, 8.701, 8.211], [-0.792, 2.175, 8.211], [3.959, 8.701, 8.211], [0.792, 10.877, 8.211], [0.792, 4.351, 8.211], [-2.376, 6.526, 8.211], [-5.543, 8.701, 8.211], [-3.168, 8.701, 7.0], [-1.584, 10.877, 7.0], [3.168, 4.351, 7.0], [0.0, 6.526, 7.0], [7.919, 4.351, 7.0], [4.751, 6.526, 7.0], [1.584, 8.701, 7.0], [1.584, 2.175, 7.0], [-1.584, 4.351, 7.0], [-4.751, 6.526, 7.0]]}, "structure_after_dft": {"cell_A": [[7.919, 4.351, 0.0], [-7.919, 8.701, 0.0], [0.0, 0.0, 27.623]], "symbols": ["Sn", "Sn", "S", "S", "Sn", "Sn", "S", "S", "Sn", "Sn", "S", "S", "Sn", "Sn", "S", "S", "Sn", "Sn", "S", "S", "Sn", "Sn", "S", "S", "Ir", "Ir", "Ir", "Ir", "Ir", "Ir", "Ir", "Ir", "Ir", "Ir", "Ir", "Ir", "Ir", "Ir", "Ir", "Ir", "Ir", "Ir", "Ir", "Ir", "Ir", "Ir", "Ir", "Ir", "Ir", "Ir", "Ir", "Ir", "Ir", "Ir", "Ir", "Ir", "Ir", "Ir", "Ir", "Ir", "Ir", "Ir", "Ir", "Ir", "Ir", "Ir", "Ir", "Ir", "Ir", "Ir", "Ir", "Ir", "Ir", "Ir", "Ir", "Ir", "Ir", "Ir", "Ir", "Ir", "Ir", "Ir", "Ir", "Ir", "Ir", "Ir", "Ir", "Ir", "Ir", "Ir", "Ir", "Ir", "Ir", "Ir"], "positions_A": [[-5.11, 9.358, 16.549], [-3.7, 11.732, 19.303], [-4.918, 9.394, 19.178], [-3.216, 11.986, 16.608], [-6.274, 13.993, 16.694], [-4.184, 16.036, 19.323], [-6.126, 14.13, 19.27], [-4.552, 16.167, 16.658], [-2.55, 6.192, 16.381], [-0.215, 6.455, 20.624], [-1.307, 4.235, 20.962], [0.36, 7.907, 16.949], [-1.603, 9.382, 17.08], [0.247, 12.21, 19.854], [-1.534, 10.36, 19.46], [0.571, 12.38, 17.231], [-1.754, 14.132, 16.644], [0.105, 15.882, 19.517], [-2.124, 14.392, 19.137], [-0.033, 16.293, 16.652], [2.094, 10.404, 17.163], [4.053, 11.838, 20.511], [2.105, 10.259, 19.66], [5.829, 11.233, 18.805], [-0.037, -0.024, 15.019], [1.465, 2.245, 15.047], [-1.46, 4.267, 15.048], [-4.734, 6.54, 14.936], [3.274, 4.261, 15.031], [-0.011, 6.558, 15.094], [-3.103, 8.638, 15.089], [4.67, 6.597, 14.981], [1.713, 8.648, 15.216], [-1.678, 10.931, 15.004], [0.77, 10.852, 13.71], [-5.578, 8.707, 13.662], [-0.801, 2.164, 13.624], [-3.966, 4.365, 13.625], [3.928, 2.143, 13.627], [0.811, 4.377, 13.637], [-2.344, 6.521, 13.611], [5.535, 4.364, 13.618], [2.383, 6.514, 13.633], [-0.793, 8.721, 13.652], [1.584, 8.701, 12.307], [-4.751, 6.526, 12.307], [0.0, 0.0, 12.307], [4.751, 6.526, 12.307], [-3.168, 8.701, 12.307], [1.584, 2.175, 12.307], [-1.584, 4.351, 12.307], [-1.584, 10.877, 12.307], [3.168, 4.351, 12.307], [0.0, 6.526, 12.307], [2.376, 6.526, 10.961], [3.959, 8.701, 10.961], [0.792, 10.877, 10.961], [5.543, 4.351, 10.961], [-2.376, 6.526, 10.961], [-5.543, 8.701, 10.961], [-0.792, 2.175, 10.961], [-0.792, 8.701, 10.961], [3.959, 2.175, 10.961], [0.792, 4.351, 10.961], [3.168, 4.351, 9.613], [4.751, 6.526, 9.613], [1.584, 8.701, 9.613], [-1.584, 10.877, 9.613], [-1.584, 4.351, 9.613], [-4.751, 6.526, 9.613], [7.919, 4.351, 9.613], [0.0, 6.526, 9.613], [-3.168, 8.701, 9.613], [1.584, 2.175, 9.613], [3.959, 2.175, 8.225], [5.543, 4.351, 8.225], [2.376, 6.526, 8.225], [-0.792, 8.701, 8.225], [-0.792, 2.175, 8.225], [3.959, 8.701, 8.225], [0.792, 10.877, 8.225], [0.792, 4.351, 8.225], [-2.376, 6.526, 8.225], [-5.543, 8.701, 8.225], [-3.168, 8.701, 7.018], [-1.584, 10.877, 7.018], [3.168, 4.351, 7.018], [0.0, 6.526, 7.018], [7.919, 4.351, 7.018], [4.751, 6.526, 7.018], [1.584, 8.701, 7.018], [1.584, 2.175, 7.018], [-1.584, 4.351, 7.018], [-4.751, 6.526, 7.018]]}}], "notes_on_the_results": {"notes": ["in the first cell, the contact's top atoms have rearranged, by up to 1.40 Å over the learned potential's relaxation and DFT's, while the slab's underside was held flat, so the barriers and the step in the vacuum level include any change that this makes in the contact", "in the first cell, the atoms of the sheet's lowest plane lie from 0.94 to 2.34 Å over the contact's top plane, and the barriers are means over places that differ by up to 0.42 eV", "in the second cell, the atoms of the sheet's lowest plane lie from 1.33 to 2.12 Å over the contact's top plane, and the barriers are means over places that differ by up to 0.31 eV", "a bond in the sheet has changed by over 10%, so the barriers only say where the free sheet's edges would lie"]}, "run_times": ["starting structure from the learned potential PET-MAD, 2 runs (84 to 94 atoms): 101 to 117 s each on 16 vCPUs (AMD EPYC, Intel Xeon).", "r²SCAN+rVV10 relaxation in our DFT code, 2 runs (84 to 94 atoms): 1,627 to 2,944 s each on 16 vCPUs (AMD EPYC).", "r²SCAN+rVV10 single point in our DFT code, 2 runs (84 to 94 atoms): 108 to 209 s each on 60 vCPUs (AMD EPYC, Intel Xeon).", "r²SCAN+rVV10 single points on the whole and its two parts in our DFT code, 2 runs (84 to 94 atoms): 403 to 465 s each on 16 vCPUs (AMD EPYC).", "single point in r²SCAN+rVV10, in our DFT code, 2 runs (60 to 70 atoms): 111 to 131 s each on 16 vCPUs (AMD EPYC)."]}